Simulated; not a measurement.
{"formula": "TmAgSi", "space_group": "P-62m", "property": "plasma frequency and Fermi velocity", "method": {"name": "r²SCAN", "program": "Our DFT code and BoltzTraP2 26.3.1", "known_error": "In our tests on 28 metals, its plasma frequencies missed the measured ones by 13% in the median and were mostly too high, most of all in the magnets Fe and FeSn, at 1.7 and 2.6 times the measured."}, "notes": ["BoltzTraP2 interpolated the bands from 252 irreducible k-points. The sums over the Fermi surface are at 300 K, without spin–orbit coupling. The plasma frequency is Drude's, unscreened. All electrons are taken to have one mean free path λ, which isn't calculated. Correlations that make electrons heavier are left out.", "The remaining notes are on the crystal's structure and ground state.", "Tm is calculated as trivalent, with its 4f electrons held in the core, so their moment and levels are left out. Its PAW file is pslibrary's, regenerated with an added f projector that was set by agreement with VASP."], "caution": "Some of these results are doubtful; see the notes after them.", "structure": {"cell": {"a": 6.951, "c": 4.129}, "sites": [["Tm", "3f", 0.4182, 0, 0], ["Ag", "3g", 0.7485, 0, 0.5], ["Si", "1a", 0, 0, 0], ["Si", "2d", "1/3", "2/3", 0.5]], "relaxed_in": "r²SCAN", "starting_structure": "a calculated one from the Materials Project"}, "values": {"plasma_frequency_eV": 1.47, "rms_fermi_velocity_1e5_m_per_s": 3.56, "resistivity_times_mean_free_path_1e-16_ohm_m2": 87.5, "lowest_plasma_frequency_eV": 1.17, "highest_plasma_frequency_eV": 1.93, "resistivity_times_mean_free_path_along_best_axis_1e-16_ohm_m2": 58.7, "resistivity_times_mean_free_path_along_worst_axis_1e-16_ohm_m2": 116}, "ground_state": {"method": "r²SCAN", "program": "our DFT code", "energy_above_hull_meV_per_atom": 0, "magnetic_order_without_4f_moments": "none"}, "notes_on_the_results": {"notes": ["The plasma frequency is 1.17 eV in the ab plane and 1.93 along c, with a root mean square of 1.47. On their own k-mesh, these sums have 0.12 states per eV and atom at the Fermi level.", "The resistivity times λ is 116 × 10⁻¹⁶ Ω m² in the ab plane and 58.7 along c, with a harmonic mean of 87.5.", "In this method it has few carriers, whose number rests on a slight overlap of the bands, so these figures are only rough.", "The remaining notes are on the crystal's structure and ground state.", "Learned potentials relaxed some other structures of this formula and put them higher, and DFT didn't calculate them, so one may still be lower."]}, "run_times": {"this_property": ["Our DFT code, r²SCAN single point with band energies (9 atoms, 360 k-points, bands at 48 k-points): 21 s on 4 vCPUs (AMD EPYC).", "Our DFT code, r²SCAN single point with band energies, 4 runs (9 atoms, 360 k-points): from 12 s (bands at 126 k-points) to 16 s (bands at 320 k-points) on 16 vCPUs (AMD EPYC), summing to 59 s.", "BoltzTraP2, band interpolation and Boltzmann transport, 3 runs (9 atoms, 5 bands): from 3 s (252 irreducible k-points) to 4 s (126 irreducible k-points) on 4 vCPUs (AMD EPYC), summing to 11 s.", "Together these used 18 vCPU-minutes."]}}